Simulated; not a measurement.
{"formula": "ZrS2", "space_group": "R-3m", "property": "point defect", "of": {"defect": "Nb on Zr's site"}, "method": {"name": "r²SCAN+rVV10 supercell at one k-point, searched from several starting structures in PBEsol, corrected for its size, and set against HSE06's band edges", "program": "VASP 6.6.1, with our DFT code for the band edges and the permittivity, and pydefect 0.10.1 for the correction"}, "notes": ["Charges from +1 to −1 were calculated, in a supercell of 48 atoms whose images lie 9.7 Å apart. There, at one mean-value k-point, away from Γ, VASP relaxed eleven defect structures with PBEsol, and then, with r²SCAN+rVV10, the best at each charge that the defect held. A relaxation stops, often at its first step in the second functional, once it is predicted to gain under 4 meV more in the first or 8 meV in the second, and that gain is counted. One that runs out of steps may have up to 50 meV left. The size correction (after Kumagai and Oba) uses a static permittivity of 6 to 43 by axis.", "Where Nb has a partly filled d or f shell, its levels are less sure, since r²SCAN misplaces such a shell.", "The remaining notes are on the crystal's structure and ground state.", "The gap in r²SCAN+rVV10 is typically 20 to 30% too narrow, by our tests."], "caution": "Some of these results are doubtful; see the notes after them.", "values": {"host_band_gap_eV": 1.63, "stable_charges": [1, 0, -1], "transition_levels": [{"charges": "+1/0", "above_valence_band_eV": 1.03, "below_conduction_band_eV": 0.6, "kind": "electron localised at the defect"}, {"charges": "0/-1", "above_valence_band_eV": null, "below_conduction_band_eV": null}], "formation_energy_with_fermi_level_at_valence_band_top_eV": {"+1": -0.31, "0": 0.72, "-1": 2.26}, "formation_energy_with_fermi_level_in_mid_gap_eV": 0.5, "growth_for_these_energies": {"favours_the_defect": "most", "chemical_potentials_from_elements_at_0_K_eV": {"Nb": -2.93, "Zr": -4.62}, "in_equilibrium_with": ["solid ZrS₃ from the Materials Project", "solid Nb₃S₅ from the Materials Project"]}, "unpaired_electrons": {"+1": 0, "0": 1, "-1": 2}, "capture_of_a_carrier": {"charge_before": 0, "captures": "hole", "zero_phonon_line_eV": 1.03, "relaxation_energy_eV": 0.3, "mean_phonon_energy_meV": 33, "huang_rhys_factor": 9.0, "classical_barrier_to_nonradiative_capture_eV": 0.45, "emission_peak_if_radiative_eV": 0.73, "emission_width_at_300_K_eV": 0.31}}, "structure": {"cell": {"a": 3.676, "c": 35.553}, "sites": [["Zr", "6c", 0, 0, 0.0824], ["S", "6c", 0, 0, 0.2104], ["S", "6c", 0, 0, 0.3752]], "relaxed_in": "r²SCAN+rVV10", "starting_structure": "a calculated one from the Alexandria database"}, "ground_state": {"method": "r²SCAN+rVV10", "program": "our DFT code", "energy_above_hull_meV_per_atom": 0, "magnetic_order": "none"}, "notes_on_the_results": {"notes": ["Aligned by the mean electrostatic potential, HSE06's valence-band top lies 0.31 eV below r²SCAN+rVV10's, and its conduction-band bottom 0.19 eV above r²SCAN+rVV10's, whose gap is 1.13 eV with the supercell's settings. Unless it is said below, a deep level stays put while those edges move, so its depth changes by that edge's shift.", "At the level (+1/0) the electron is localised on a single Nb (one with 6 S neighbours). Its energy is taken from the orbital that it fills, in the distorted cell with that orbital empty, since r²SCAN would spread it out, and moves with the conduction-band bottom from r²SCAN to HSE06. The level (0/−1) isn't settled, since if the localised electron comes out too deep, it comes out too near the conduction band. The crossing (+1/−1) doesn't depend on that, and lies 1.29 eV above the valence-band top.", "At a charge of +1, it has 6 S at 2.45 to 2.52 Å, where Zr had 6 S at 2.57 Å. At a charge of −1, with two unpaired electrons and 68% of the atoms' spin on one Nb, it has 6 S at 2.52 to 2.59 Å, where Zr had 6 S at 2.57 Å. At a charge of 0 the defect has the localised electron. 57% of its orbital is on one Nb, with 15% in all on two Zr nearby. The Nb's 6 bonds to S, of 2.45 to 2.52 Å, lengthen by between 0.00 and 0.06 Å. Farther out, one Zr at 3.66 Å moves most, by 0.09 Å inwards.", "At a charge of 0 the defect can capture a hole from the valence-band top, which frees 1.03 eV. The atoms then move, by 1.3 amu^½ Å in mass-weighted distance, and give 0.30 eV to phonons, so the emission peaks at 0.73 eV. Of that relaxation, 0.20 eV is the correction for the cell's size, mostly for the ions' polarisation beyond it. The motion and its forces are only those within the cell. By the forces that set off that motion, the phonons' mean energy is 33 meV, and so the Huang–Rhys factor is 9.0. That makes the band 0.23 eV wide at half its height in the cold, and 0.31 eV at 300 K. The two states' parabolas cross 0.45 eV up, which is the classical barrier to capture without light. Any error in HSE06's gap passes into these energies. Stiff modes rule the phonons' mean energy, so the Huang–Rhys factor is a lower bound. In our tests in GaN, this method's emission peaks were 0.15 to 0.9 eV too low.", "These numbers aren't settled, and are only for information. Counted from the valence-band top, the runs put the level (0/−1) at 1.54 eV.", "With the Fermi level less than 0.31 eV above the valence-band top its energy is below zero, so it would form until it had pushed the Fermi level back.", "The charge 0 is stable by only 0.26 eV, which is within this method's error, so it may not be stable at all. Each charge's spin was chosen at a k-point that splits degenerate levels, and in PBEsol unless another came close there, so a higher one may be the true one. Only the nearest neighbours are listed, so longer bonds may be left out."], "on_the_method": {"known_error": "Twenty donors' levels were 0.15 eV from measured ones on average, but the seven deeper than 0.1 eV were 0.4 off and the worst 1.4; formation energies were 0.5 eV off for Schottky and Frenkel pairs, nearly all in halides, and a like calculation of neutral oxygen vacancies was 0.8 eV off."}}, "run_times": {"this_property": ["Our DFT code, r²SCAN single point, 2 runs (6 atoms): 6 s (100 k-points) and 7 s (338 k-points) on 4 vCPUs (AMD EPYC).", "Our DFT code, r²SCAN single point with band energies, 3 runs (6 atoms, 100 k-points): from 5 s (bands at 8 k-points) to 9 s (bands at 61 k-points) on 4 vCPUs (AMD EPYC), summing to 20 s.", "Our DFT code, HSE06 single point with band energies, 2 runs (6 atoms, 121 k-points): 61 s (bands at 1 k-point) and 64 s (bands at 2 k-points) on 16 vCPUs (Intel Xeon).", "Our DFT code, r²SCAN single point with band energies (6 atoms, 128 k-points, bands at 4 k-points): 9 s on 4 vCPUs (Intel Xeon).", "Our DFT code, r²SCAN DFPT Γ-point phonons, permittivity and Born charges with their ground state (6 atoms, 121 k-points, 392-point k-mesh for the density and further k-points of its own for the field's response): 33 s on 16 vCPUs (Intel Xeon).", "pydefect, finite-size charge corrections, 17 runs: 2 to 4 s each on 4 vCPUs (Intel Xeon), summing to 43 s.", "Its runs, timed or not, include those on the perfect crystal, and any on an element, but not those behind its hull of competing phases."]}}